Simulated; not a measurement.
{"formula": "RbReO4", "space_group": "I4_1/a", "property": "vacancy", "of": {"defect": "O vacancy", "charge": 0}, "method": {"name": "r²SCAN supercell, relaxed in a fixed cell", "program": "dft", "known_error": "In 25 pure metals the vacancy's energy was 0.3 eV from the measured one on average and up to 1.1 eV off, and O's in twelve oxides 0.8 eV and up to 1.9; no alloy or metallic compound was checked, and of magnetic compounds only two oxides, whose O vacancies were 0.3 and 0.9 eV too high."}, "notes": ["It is in a supercell of 60 atoms that repeats every 11.4 Å.", "In the compound the chemical potential of O is at most its element's, and wherever it is lower, the vacancy costs less by as much.", "Only the neutral defect was calculated, though in a crystal with a gap a charged one may cost less.", "The values leave out spin–orbit coupling.", "The remaining notes are on the crystal's structure and ground state.", "The gap in r²SCAN is typically 20 to 30% too narrow, by our tests."], "structure": {"origin_choice": 2, "cell": {"a": 5.89, "c": 12.98}, "sites": [["Rb", "4a", 0, 0.25, 0.125], ["Re", "4b", 0, 0.25, 0.625], ["O", "16f", 0.1181, 0.0399, 0.7012]], "relaxed_in": "r²SCAN", "starting_structure": "a calculated one from the Materials Project"}, "values": {"formation_energy_with_its_atom_put_in_its_element_eV": 4.12, "the_same_with_no_atom_moved_eV": 4.68, "element_as": "O₂ molecules", "change_of_net_moment_muB": 0.0}, "ground_state": {"method": "r²SCAN", "program": "dft", "energy_above_hull_meV_per_atom": 0, "magnetic_order": "none"}, "notes_on_the_results": {"notes": ["Relaxing moves the nearest atom, Re, by 0.14 Å outwards.", "The crystal's gap in r²SCAN is 4.73 eV, and the vacancy leaves 2.0 electrons in it, about 2.0 eV above the valence band.", "A learned potential (PET-OMat) gave DFT its first guess, and found no other low minimum by pushing the atoms around this vacancy. From the undistorted crystal, DFT reached the same energy."]}, "run_times": {"this_property": ["The learned potential PET-OMat, relaxations of a supercell with a vacancy (59 atoms, 1 defect position): 3.5 min on 16 vCPUs (AMD EPYC).", "r²SCAN relaxation in a fixed cell, 3 runs (4 k-points): from 13 s (60 atoms, 5 steps) to 20 s (59 atoms, 6 steps) on 16 vCPUs (AMD EPYC), summing to 47 s.", "r²SCAN single point, 6 runs (59 atoms): from 7 s (4 k-points) to 36 s (3×3×3 k-mesh) on 16 vCPUs (AMD EPYC), summing to 1.8 min.", "r²SCAN single point, 2 runs (12 atoms): 4 s (20 k-points) and 6 s (135 k-points) on 4 vCPUs (AMD EPYC).", "Together these used 99 vCPU-minutes.", "Its runs, timed or not, include those on the perfect crystal, but not any shared ones behind its element's energy."]}}